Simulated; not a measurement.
{"formula": "Nb5N6", "space_group": "P6_3/mcm", "property": "shifts of the vibrations at Γ with pressure", "method": {"name": "harmonic modes at Γ, from force constants by perturbation theory in r²SCAN, in cells with 2% less and more volume, with the shape and atoms relaxed", "program": "The DFT code, with our own scripts for the modes and their slopes", "known_error": "In our only test on a metal, Sb, the slope was nearly twice the measured one, while in 14 insulators without moments, half of 62 measured slopes, all under 10 cm⁻¹ per GPa, were met within 0.4."}, "notes": ["A Grüneisen parameter is −d ln ν/d ln V, and a slope is that times the frequency over the bulk modulus, both at zero pressure and 0 K.", "In our tests, two codes' Grüneisen parameters differed by up to 0.15 for lines above 170 cm⁻¹, and mostly by up to 0.4 for those from 90 to 150, and none under 90 was compared. For a line near 90 cm⁻¹ that pressure softens fast, they were −5.9 and −4.4.", "The k-points can move a metal's low modes far: in our tests a denser mesh raised one by half in one metal, and made a large imaginary one real in another."], "caution": "Some of these results are doubtful; see the notes after them.", "structure": {"cell": {"a": 5.21, "c": 10.405}, "sites": [["Nb", "4d", "1/3", "2/3", 0], ["Nb", "6g", 0.3244, 0, 0.25], ["N", "12k", 0.3414, 0, 0.6221]], "relaxed_in": "r²SCAN", "starting_structure": "a measured one from the Crystallography Open Database"}, "values": {"highest_mode_slope_cm-1_per_GPa": 3.7, "highest_mode_gruneisen_parameter": 1.6, "least_gruneisen_parameter_of_modes_from_50_cm-1": 0.92, "modes": [{"frequency_cm-1": 107, "symmetry": "E2u", "allowed_in": "neither Raman nor infrared", "gruneisen_parameter": 3.8, "slope_cm-1_per_GPa": 1.4, "kinetic_energy_and_motion": "Nb 94%"}, {"frequency_cm-1": 115, "symmetry": "E2g", "allowed_in": "Raman", "gruneisen_parameter": 3.0, "slope_cm-1_per_GPa": 1.2, "kinetic_energy_and_motion": "Nb 89%"}, {"frequency_cm-1": 123, "symmetry": "A2g", "allowed_in": "neither Raman nor infrared", "gruneisen_parameter": 6.1, "slope_cm-1_per_GPa": 2.6, "kinetic_energy_and_motion": "Nb 100%"}, {"frequency_cm-1": 123, "symmetry": "B1g", "allowed_in": "neither Raman nor infrared", "gruneisen_parameter": 4.9, "slope_cm-1_per_GPa": 2.1, "kinetic_energy_and_motion": "Nb 98%"}, {"frequency_cm-1": 144, "symmetry": "E1u", "allowed_in": "infrared", "gruneisen_parameter": 3.2, "slope_cm-1_per_GPa": 1.6, "kinetic_energy_and_motion": "Nb 99%"}, {"frequency_cm-1": 178, "symmetry": "E1g", "allowed_in": "Raman", "gruneisen_parameter": 2.55, "slope_cm-1_per_GPa": 1.6, "kinetic_energy_and_motion": "Nb 95%"}, {"frequency_cm-1": 179, "symmetry": "E2g", "allowed_in": "Raman", "gruneisen_parameter": 2.04, "slope_cm-1_per_GPa": 1.3, "kinetic_energy_and_motion": "Nb 98%"}, {"frequency_cm-1": 204, "symmetry": "B2g", "allowed_in": "neither Raman nor infrared", "gruneisen_parameter": 1.49, "slope_cm-1_per_GPa": 1.1, "kinetic_energy_and_motion": "Nb 86%"}, {"frequency_cm-1": 236, "symmetry": "A2u", "allowed_in": "infrared", "gruneisen_parameter": 2.09, "slope_cm-1_per_GPa": 1.7, "kinetic_energy_and_motion": "Nb 88%"}, {"frequency_cm-1": 244, "symmetry": "E2u", "allowed_in": "neither Raman nor infrared", "gruneisen_parameter": 1.21, "slope_cm-1_per_GPa": 1.0, "kinetic_energy_and_motion": "Nb 97%"}, {"frequency_cm-1": 246, "symmetry": "E1g", "allowed_in": "Raman", "gruneisen_parameter": 1.27, "slope_cm-1_per_GPa": 1.1, "kinetic_energy_and_motion": "Nb 95%"}, {"frequency_cm-1": 250, "symmetry": "B2u", "allowed_in": "neither Raman nor infrared", "gruneisen_parameter": 2.26, "slope_cm-1_per_GPa": 2.0, "kinetic_energy_and_motion": "Nb 98%"}, {"frequency_cm-1": 252, "symmetry": "A2g", "allowed_in": "neither Raman nor infrared", "gruneisen_parameter": 2.09, "slope_cm-1_per_GPa": 1.8, "kinetic_energy_and_motion": "Nb 97%"}, {"frequency_cm-1": 261, "symmetry": "B1u", "allowed_in": "neither Raman nor infrared", "gruneisen_parameter": 1.23, "slope_cm-1_per_GPa": 1.1, "kinetic_energy_and_motion": "Nb 93%"}, {"frequency_cm-1": 289, "symmetry": "E1u", "allowed_in": "infrared", "gruneisen_parameter": 1.48, "slope_cm-1_per_GPa": 1.5, "kinetic_energy_and_motion": "Nb 98%"}, {"frequency_cm-1": 292, "symmetry": "B1u", "allowed_in": "neither Raman nor infrared", "gruneisen_parameter": 1.27, "slope_cm-1_per_GPa": 1.3, "kinetic_energy_and_motion": "Nb 95%"}, {"frequency_cm-1": 293, "symmetry": "E2g", "allowed_in": "Raman", "gruneisen_parameter": 1.52, "slope_cm-1_per_GPa": 1.6, "kinetic_energy_and_motion": "Nb 97%"}, {"frequency_cm-1": 296, "symmetry": "A1g", "allowed_in": "Raman", "gruneisen_parameter": 1.26, "slope_cm-1_per_GPa": 1.3, "kinetic_energy_and_motion": "Nb 96%"}, {"frequency_cm-1": 422, "symmetry": "E1g", "allowed_in": "Raman", "gruneisen_parameter": 1.03, "slope_cm-1_per_GPa": 1.5, "kinetic_energy_and_motion": "N 95%"}, {"frequency_cm-1": 470, "symmetry": "E2u", "allowed_in": "neither Raman nor infrared", "gruneisen_parameter": 1.11, "slope_cm-1_per_GPa": 1.8, "kinetic_energy_and_motion": "N 96%"}, {"frequency_cm-1": 487, "symmetry": "E2g", "allowed_in": "Raman", "gruneisen_parameter": 0.97, "slope_cm-1_per_GPa": 1.6, "kinetic_energy_and_motion": "N 90%"}, {"frequency_cm-1": 489, "symmetry": "E1u", "allowed_in": "infrared", "gruneisen_parameter": 1.5, "slope_cm-1_per_GPa": 2.5, "kinetic_energy_and_motion": "N 84%, Nb 16%; stretches Nb–N"}, {"frequency_cm-1": 499, "symmetry": "B1u", "allowed_in": "neither Raman nor infrared", "gruneisen_parameter": 1.07, "slope_cm-1_per_GPa": 1.9, "kinetic_energy_and_motion": "N 94%"}, {"frequency_cm-1": 509, "symmetry": "A2u", "allowed_in": "infrared", "gruneisen_parameter": 1.02, "slope_cm-1_per_GPa": 1.8, "kinetic_energy_and_motion": "N 84%, Nb 16%"}, {"frequency_cm-1": 511, "symmetry": "E2u", "allowed_in": "neither Raman nor infrared", "gruneisen_parameter": 2.22, "slope_cm-1_per_GPa": 4.0, "kinetic_energy_and_motion": "N 97%; stretches Nb–N"}, {"frequency_cm-1": 521, "symmetry": "E1g", "allowed_in": "Raman", "gruneisen_parameter": 2.08, "slope_cm-1_per_GPa": 3.8, "kinetic_energy_and_motion": "N 95%; stretches Nb–N"}, {"frequency_cm-1": 533, "symmetry": "B1g", "allowed_in": "neither Raman nor infrared", "gruneisen_parameter": 1.78, "slope_cm-1_per_GPa": 3.3, "kinetic_energy_and_motion": "N 98%; stretches Nb–N"}, {"frequency_cm-1": 538, "symmetry": "A1g", "allowed_in": "Raman", "gruneisen_parameter": 0.92, "slope_cm-1_per_GPa": 1.7, "kinetic_energy_and_motion": "N 97%"}, {"frequency_cm-1": 538, "symmetry": "B2g", "allowed_in": "neither Raman nor infrared", "gruneisen_parameter": 1.17, "slope_cm-1_per_GPa": 2.2, "kinetic_energy_and_motion": "N 88%"}, {"frequency_cm-1": 542, "symmetry": "E1u", "allowed_in": "infrared", "gruneisen_parameter": 1.62, "slope_cm-1_per_GPa": 3.0, "kinetic_energy_and_motion": "N 98%; stretches Nb–N"}, {"frequency_cm-1": 571, "symmetry": "E1g", "allowed_in": "Raman", "gruneisen_parameter": 1.78, "slope_cm-1_per_GPa": 3.5, "kinetic_energy_and_motion": "N 99%; stretches Nb–N"}, {"frequency_cm-1": 572, "symmetry": "A2u", "allowed_in": "infrared", "gruneisen_parameter": 2.23, "slope_cm-1_per_GPa": 4.4, "kinetic_energy_and_motion": "N 88%; stretches Nb–N"}, {"frequency_cm-1": 579, "symmetry": "E2g", "allowed_in": "Raman", "gruneisen_parameter": 1.81, "slope_cm-1_per_GPa": 3.6, "kinetic_energy_and_motion": "N 97%; stretches Nb–N"}, {"frequency_cm-1": 580, "symmetry": "A2g", "allowed_in": "neither Raman nor infrared", "gruneisen_parameter": 1.74, "slope_cm-1_per_GPa": 3.5, "kinetic_energy_and_motion": "N 97%; stretches Nb–N"}, {"frequency_cm-1": 584, "symmetry": "B2g", "allowed_in": "neither Raman nor infrared", "gruneisen_parameter": 2.06, "slope_cm-1_per_GPa": 4.2, "kinetic_energy_and_motion": "N 98%; stretches Nb–N"}, {"frequency_cm-1": 586, "symmetry": "E2g", "allowed_in": "Raman", "gruneisen_parameter": 1.8, "slope_cm-1_per_GPa": 3.7, "kinetic_energy_and_motion": "N 98%; stretches Nb–N"}, {"frequency_cm-1": 588, "symmetry": "E2u", "allowed_in": "neither Raman nor infrared", "gruneisen_parameter": 1.67, "slope_cm-1_per_GPa": 3.4, "kinetic_energy_and_motion": "N 98%; stretches Nb–N"}, {"frequency_cm-1": 601, "symmetry": "A1u", "allowed_in": "neither Raman nor infrared", "gruneisen_parameter": 1.57, "slope_cm-1_per_GPa": 3.3, "kinetic_energy_and_motion": "N 100%; stretches Nb–N"}, {"frequency_cm-1": 633, "symmetry": "E1u", "allowed_in": "infrared", "gruneisen_parameter": 1.66, "slope_cm-1_per_GPa": 3.7, "kinetic_energy_and_motion": "N 100%; stretches Nb–N"}, {"frequency_cm-1": 635, "symmetry": "B1u", "allowed_in": "neither Raman nor infrared", "gruneisen_parameter": 1.67, "slope_cm-1_per_GPa": 3.7, "kinetic_energy_and_motion": "N 94%; stretches Nb–N"}, {"frequency_cm-1": 647, "symmetry": "B2u", "allowed_in": "neither Raman nor infrared", "gruneisen_parameter": 1.56, "slope_cm-1_per_GPa": 3.5, "kinetic_energy_and_motion": "N 98%; stretches Nb–N"}, {"frequency_cm-1": 663, "symmetry": "A1g", "allowed_in": "Raman", "gruneisen_parameter": 1.6, "slope_cm-1_per_GPa": 3.7, "kinetic_energy_and_motion": "N 100%; stretches Nb–N"}], "bulk_modulus_GPa": 287, "percent_change_of_axes_for_1_percent_of_volume": {"a": 0.34, "c": 0.32}}, "ground_state": {"method": "r²SCAN", "program": "dft", "energy_above_hull_meV_per_atom": 0, "magnetic_order": "none"}, "notes_on_the_results": {"notes": ["If it's really a metal, free electrons largely hide the infrared lines.", "A separate calculation of its harmonic spectrum, by frozen waves, found no imaginary mode at its own wavevectors."]}, "run_times": {"this_property": ["r²SCAN relaxation in a fixed cell, 5 runs (22 atoms, 500 k-points): from 14 s (2 steps) to 18 s (4 steps) on 16 vCPUs (AMD EPYC), summing to 81 s.", "r²SCAN DFPT Γ-point phonons with their ground state, 3 runs (22 atoms, 500 k-points): 22 to 24 min each on 16 vCPUs (AMD EPYC), summing to 70 min.", "Together these used 19 vCPU-hours."]}}